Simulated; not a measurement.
{"formula": "MgZn7Se8", "space_group": "F-43m", "property": "a dopant's or impurity's charge states, levels and formation energy", "of": {"defect": "Ce on Mg's site"}, "series": ["Guests on Mg's site in MgZn7Se8 (F-43m)", "Ce on Mg's site in different crystals"], "results": {"r²SCAN": {"method": {"name": "r²SCAN supercell at one k-point, searched from several starting structures in PBEsol, corrected for its size, and set against HSE06's band edges, with the energies of the states that are stable or nearly so from a larger supercell of 128 atoms", "program": "VASP 6.6.1 for the supercells and the alignment of the band edges, and our DFT code for the host's permittivities, gap in HSE06 and competing phases, with our own scripts for the search, the relaxations and the size correction", "known_error": "Levels of a 4f shell weren't checked against measurement. In r²SCAN, Eu's lay 1.1 and 2.9 eV nearer the valence band, in two crystals, than an empirical model of spectra puts them. Formation energies were checked only for 8 interstitial 3d metals in Si, and were 0.43 eV (16%) from measured ones on average, and mostly too low.", "formation_energies": "They are VASP's, all lowered by 0.05 eV, which is our DFT code's difference from it on single points at a charge of +1, each with its own elements. That is because VASP's PAW files here are lighter."}, "values": {"host_band_gap_in_HSE06_eV": 2.5, "stable_charges": [1, 0], "further_charges_may_be_stable": true, "transition_levels": [{"charges": "+1/0", "above_valence_band_eV": null, "below_conduction_band_eV": null}], "formation_energy_with_fermi_level_at_valence_band_top_eV": {"+2": -1.55, "+1": -1.57, "0": null}, "formation_energy_with_fermi_level_in_mid_gap_eV": -0.32, "growth_for_these_energies": {"chemical_potentials_from_elements_at_0_K_eV": {"Ce": 0.0, "Mg": 0.0}}, "unpaired_electrons": {"+1": 1}}, "bader_charges": {"method": "Bader's partition of r²SCAN's density in our DFT code, on VASP's structures and spins, in units of e. They are usually much smaller than formal charges.", "by_the_cell's_charge": {"+1": {"guest": 1.79, "atom_that_it_replaces": 1.64, "nearest_neighbours": [{"element": "Se", "count": 4, "mean_charge": -0.95, "in_the_perfect_crystal": -1.04}]}}}, "second_code": {"method": "Our DFT code repeated the stable states in r²SCAN as single points on VASP's structures and spins, with its own PAW files and its own energies of the elements. It then searched each for a lower electronic state, with the spin free and the atoms held. The structures, the band edges, any change in a larger supercell and any hydrogen-like estimate are taken from the first calculation, so those aren't checked.", "formation_energy_from_the_elements_in_mid_gap": {"VASP_eV": -0.27, "dft_eV": -0.32, "difference_as_percent": -19.8}, "search_by_charge": {"+1": "It found no state more than 0.05 eV lower."}}}, "HSE06": {"method": {"name": "HSE06 supercell at one k-point, with the atoms relaxed from where r²SCAN left them after a search in PBEsol, and corrected for its size, with r²SCAN's changes of energy in a larger supercell of 128 atoms", "program": "Our DFT code, after the semilocal runs in VASP 6.6.1, with our own scripts for the search, the relaxations and the size correction", "known_error": "Levels of a 4f shell weren't checked against measurement. In r²SCAN, Eu's lay 1.1 and 2.9 eV nearer the valence band, in two crystals, than an empirical model of spectra puts them."}, "values": {"host_band_gap_eV": 2.5, "stable_charges": [1, 0], "further_charges_may_be_stable": true, "transition_levels": [{"charges": "+1/0", "above_valence_band_eV": null, "below_conduction_band_eV": null}]}}, "DD-RSH-CAM": {"method": {"name": "DD-RSH-CAM supercell at one k-point, with the atoms relaxed from where r²SCAN left them after a search in PBEsol, and corrected for its size, with r²SCAN's changes of energy in a larger supercell of 128 atoms", "program": "Our DFT code, after the semilocal runs in VASP 6.6.1, with our own scripts for the search, the relaxations and the size correction", "known_error": "Levels of a 4f shell weren't checked against measurement. In r²SCAN, Eu's lay 1.1 and 2.9 eV nearer the valence band, in two crystals, than an empirical model of spectra puts them."}, "values": {"host_band_gap_eV": 3.2, "stable_charges": [1, 0], "further_charges_may_be_stable": true, "transition_levels": [{"charges": "+1/0", "above_valence_band_eV": null, "below_conduction_band_eV": null}]}}}, "agreement": "The functionals r²SCAN, HSE06 and DD-RSH-CAM agree that this defect can turn positive (a donor level), and that it is stable at a charge of +1 and 0. A level counts here however deep it is, and needn't dope the crystal. Further charges may be stable in each. No level has a value in two of them. Levels that aren't settled in r²SCAN, HSE06 and DD-RSH-CAM are left out of this comparison, and may differ more. These results aren't independent: the hybrids start from r²SCAN's structures and spins, or from each other's, and try no other charge, and r²SCAN takes HSE06's band edges.", "formation_energy_from_the_elements_in_mid_gap": {"about": "The guest comes from its element at 0 K, and any atom that it replaces returns to its own, so no compound limits their chemical potentials. The Fermi level is in the middle of HSE06's gap, and each method has its own lowest charge there. The elements have r²SCAN's structures and magnetic orders in each method, but for weak moments and moves worth under 0.05 eV, and any change that r²SCAN found in a larger supercell is added in each. Unless it's noted otherwise, the r²SCAN and rev-vdW-DF2 values are VASP's, shifted by our DFT code's difference from it on single points in r²SCAN. The HSE06 value comes from the same code and supercells as its levels, with no dispersion forces. The rev-vdW-DF2 value comes from single points in VASP on r²SCAN's structures and spins, at each charge within 0.5 eV of the lowest in r²SCAN. HSE06's and rev-vdW-DF2's formation energies haven't been checked against measurements.", "r²SCAN": {"program": "VASP, shifted towards our DFT code", "charge": 1, "energy_eV": -0.32}, "HSE06": {"no_value": "It isn't settled in this method."}, "rev-vdW-DF2": {"program": "VASP, shifted towards our DFT code", "charge": 1, "energy_eV": 0.36}, "agreement": {"on_the_sign": "they disagree", "spread_eV": 0.68, "spread_as_percent_of_the_mean_size": 200}}, "explaining_quantities": {"about": "These are for the first supercell, and the charges that came out stable, except those whose energy is only an estimate. Each functional relaxes from the last one's structure, and stops once it's predicted to gain under 8 meV more (16 in r²SCAN, after its first step), so distances may be a few hundredths of an Å off its own minimum, or still the last one's. One k-point can split bonds that should be equal, by as much as 6% for a soft centre in a narrow gap, and so a splitting of that size doesn't show a real distortion. A guest's move off its site may be false too. Orbitals are Kohn–Sham ones at the supercell's one k-point, which misses the band edges, and count from that functional's own valence-band top with no correction for the cell's charge, so they aren't transition levels. The nearest atoms needn't all be bonded.", "host_band_edges_on_r²SCAN's_structure_with_the_mean_potentials_aligned": {"r²SCAN": {"valence_band_top_eV": 0.0, "conduction_band_bottom_eV": 1.95}, "HSE06": {"valence_band_top_eV": -0.34, "conduction_band_bottom_eV": 2.16}}, "host_static_permittivity_in_r²SCAN_principal_values": [9.2, 9.2, 9.2], "r²SCAN": {"moments_and_shares": "within VASP's atomic spheres", "nearest_atoms_of_the_replaced_atom_Å": {"Se": [2.52, 2.52, 2.52, 2.52]}, "by_charge": {"+1": {"nearest_atoms_Å": {"Se": [2.78, 2.78, 2.78, 2.81]}, "guest_off_its_site_Å": 0.13, "largest_move_of_a_host_atom_Å": 0.3, "the_cell's_moment_μB": 1, "moment_on_the_guest_μB": 0.96, "highest_filled_orbital": {"eV": 0.59, "percent_on_the_guest": 97}, "lowest_empty_orbital": {"eV": 1.49, "percent_on_the_guest": 100}}}}, "HSE06": {"moments_and_shares": "Hirshfeld's and Voronoi's, in our DFT code", "nearest_atoms_of_the_replaced_atom_Å": {"Se": [2.52, 2.52, 2.52, 2.52]}, "by_charge": {"+1": {"is_settled": false, "nearest_atoms_Å": {"Se": [2.78, 2.78, 2.79, 2.79]}, "guest_off_its_site_Å": 0.12, "largest_move_of_a_host_atom_Å": 0.31, "the_cell's_moment_μB": 1, "moment_on_the_guest_μB": 1.01, "highest_filled_orbital": {"eV": -0.22, "percent_on_the_guest": 2}, "lowest_empty_orbital": {"eV": 3.21, "percent_on_the_guest": 10}}}}, "DD-RSH-CAM": {"moments_and_shares": "Hirshfeld's and Voronoi's, in our DFT code", "nearest_atoms_of_the_replaced_atom_Å": {"Se": [2.51, 2.51, 2.51, 2.51]}, "by_charge": {"+1": {"is_settled": false, "nearest_atoms_Å": {"Se": [2.78, 2.78, 2.78, 2.8]}, "guest_off_its_site_Å": 0.13, "largest_move_of_a_host_atom_Å": 0.31, "the_cell's_moment_μB": 1, "moment_on_the_guest_μB": 1.01, "highest_filled_orbital": {"eV": -0.23, "percent_on_the_guest": 1}, "lowest_empty_orbital": {"eV": 3.94, "percent_on_the_guest": 2}}}}}, "structure": {"host": {"relaxed_in": "r²SCAN", "relaxed_by": "our DFT code", "cell": {"a": 11.404}, "sites": [["Mg", "4a", 0, 0, 0], ["Zn", "4b", 0.5, 0.5, 0.5], ["Zn", "24g", 0.0001, 0.25, 0.25], ["Se", "16e", 0.128, 0.128, 0.128], ["Se", "16e", 0.6251, 0.6251, 0.6251]], "starting_structure": "an ordered model of a disordered alloy, made by putting other elements into a structure from the Materials Project or the Crystallography Open Database and relaxing it with the learned potential PET-OMat"}, "defect_in_r²SCAN": {"supercell_vectors_Å": [[0.0, 11.404, 0.0], [-11.404, 0.0, 0.0], [0.0, 0.0, 11.404]], "the_16_nearest_atoms_from_the_guest_by_charge_Å": {"+1": [["Se", 1.55, -1.71, -1.55], ["Se", -1.72, 1.54, -1.54], ["Se", 1.54, 1.55, 1.72], ["Se", -1.62, -1.61, 1.63], ["Zn", -0.08, 2.84, -2.85], ["Zn", 2.84, -0.05, -2.85], ["Zn", 2.84, 2.86, 0.07], ["Zn", 2.84, -3.01, 0.11], ["Zn", -0.11, -3.0, -2.85], ["Zn", 2.84, -0.1, 3.01], ["Zn", -3.02, -0.11, -2.84], ["Zn", -0.11, 2.86, 3.01], ["Zn", -3.02, 2.85, 0.12], ["Zn", -2.97, -2.96, 0.05], ["Zn", -0.06, -2.97, 2.98], ["Zn", -2.98, -0.04, 2.97]]}}}, "notes": {"on all the methods": ["Charges from +2 to 0 were calculated, in a supercell of 64 atoms whose images lie 11.4 Å apart. There, at one mean-value k-point, away from Γ, VASP relaxed 55 defect structures with PBEsol, and then, with r²SCAN, the best at each charge that the defect held. A relaxation stops, often at its first step in the second functional, once it is predicted to gain under 4 meV more in the first or 8 meV in the second (16 after its first step), and that gain is counted. One that runs out of steps may have up to 50 meV left. The size correction (after Kumagai and Oba) uses a static permittivity of 9.2. Of the structures in PBEsol, 36 began from random distortions, at charges of +2, +1 and 0. Where PBEsol left other forms near the best there, the lowest few were relaxed in r²SCAN too. Last, four in PBEsol began from the best structure of a nearby charge. That stage found no clearly lower state that is counted. Since the first supercell's size can decide between close structures, seven more of them, at charges of +2, +1 and 0, were relaxed in r²SCAN in a larger one too. For the charge +1 such a structure lies 0.11 eV (5% of HSE06's gap) below the earlier choice there, and about level with it in the first supercell. It takes that one's place in both cells. A structure that was replaced didn't go on to the hybrids, in which it could be the lower.", "Only the nearest neighbours are listed, so longer bonds may be left out.", "Every value leaves out spin–orbit coupling, which in r²SCAN narrows the host's gap by 0.12 eV (6%).", "The host was relaxed with its symmetry kept. On a coarser k-mesh that both codes took, VASP's gap with the supercell's PAW files differs from our DFT code's in HSE06 by −0.019 eV (−0.7%), and in DD-RSH-CAM by −0.023 eV (−0.7%).", "DD-RSH-CAM's share of exact exchange comes from the electronic permittivity in r²SCAN, and wasn't made self-consistent. Fitted to the screening in the random-phase approximation on r²SCAN's bands, its inverse range is 1.22 Å⁻¹.", "The search can still miss a lower structure. In 91 settled defects of a random sample, twelve further random starting structures at each charge that they held lowered the least energy at some Fermi level by over 0.1 eV in 11, in r²SCAN's first supercell. The median of those falls was 0.4 eV (17% of the gap), and the largest 1.9 eV. Counting unstable charges too, 27 of 424 states fell by over 0.1 eV. This record's values include no such further random structures.", "To scale any error here, 0.1 eV is 4% of this crystal's gap in HSE06. The tests and other runs of ours that the methods' notes cite mostly used earlier builds of the programs."], "on r²SCAN": ["Aligned by the mean electrostatic potential, HSE06's valence-band top lies 0.34 eV below r²SCAN's, and its conduction-band bottom 0.20 eV above r²SCAN's, whose gap is 1.95 eV with the supercell's settings. Unless it is said below, a deep level stays put while those edges move, so its depth changes by that edge's shift.", "With r²SCAN, VASP also relaxed the states that are stable or nearly so in a larger supercell, of 128 atoms whose images lie 16.1 Å apart, and corrected them likewise. That changed their energies by +0.11 eV at +2, 0.00 eV at +1 and +0.07 eV at 0. The results include those changes, while the structures are the first cell's. Any other charge takes the change of the nearest one that was repeated, or of that one's earlier structure where the larger cell chose another. Counting from the valence-band top, and with the structures that the larger cell chose, the first cell alone gave (+2/+1) at 0.10 eV; (+1/0) not settled.", "The level (+1/0) isn't given: a further electron may well be held like the one before it, but this method can't show how deeply. It isn't known whether the defect can turn negative.", "At a charge of +1, with one unpaired electron and 96% of the atoms' spin on one Ce, it has 4 Se at 2.78 to 2.81 Å, where Mg had 4 Se at 2.53 Å.", "At a charge of +2 it or the atoms near it can rearrange, but the best such structure that was found misses being stable by 0.02 eV where it comes nearest: it has 4 Se at 2.70 to 2.94 Å, where Mg had 4 Se at 2.53 Å, and lies 0.8 Å off the site.", "Where Ce has a partly filled d or f shell, its levels are less sure, since r²SCAN misplaces such a shell. Spin–orbit coupling is left out, though it is strong in the f shell of Ce.", "These further numbers aren't settled. By r²SCAN's own states, at +2, +1 and 0, (+1/0) lies 0.14 eV inside the conduction band.", "These numbers aren't settled, and are only for information. With the Fermi level at the valence-band top, the formation energy came out at 0.90 eV or less at a charge of 0. A bound isn't a run's energy, but that of the next charge with a weakly bound carrier added.", "HSE06 often makes so wide a gap too narrow, by a few tenths of an eV or, in the widest, by over 2 eV, so levels may lie further from one edge or both than is given, and one just inside the true gap may be missed. The edges' error also passes into the formation energies of charged states, and of those with a shallow or localised carrier.", "The formation energies count from the elements at 0 K, and not from a real growth, since a compound that limits that is held out so that predictions can be checked on it. So they don't tell how readily the defect forms, and may be below zero."], "on HSE06": ["Our DFT code then relaxed the perfect cell and three of the defect's structures in HSE06, on the same lattice. The perfect cell's atoms hardly moved. The valence-band top and the gap of 2.50 eV are HSE06's by our DFT code for the crystal's own cell, whose atoms were relaxed likewise, but on a k-mesh and with its symmetry kept. That hardly changed the gap.", "At each structure's end our DFT code searched for a lower electronic state, with the net spin free. The atoms were held in that search, so it can miss a state that is lower only once they have moved. For the states that count it found none more than 0.03 eV lower.", "With r²SCAN, VASP also relaxed the states that are stable or nearly so in a larger supercell, of 128 atoms whose images lie 16.1 Å apart, and corrected them likewise. That changed their energies by +0.11 eV at +2, 0.00 eV at +1 and +0.07 eV at 0. HSE06 wasn't run in that cell, and its energies at those charges are given the same changes. Any other charge takes the change of the nearest one that was repeated, or of that one's earlier structure where the larger cell chose another.", "As the Fermi level rises through the gap, the defect's charge goes from +1 to 0. (+1/0) isn't settled: at a charge of 0, a further electron may well be held like the one before it, but this method can't show by how much. It isn't known whether the defect can turn negative.", "Counting from the valence-band top, the study from r²SCAN's energies, in the same gap, has (+1/0) not settled.", "At a charge of +1, with one unpaired electron and 99% of the atoms' spin on one Ce, it has 4 Se at 2.79 Å, where Mg had 4 Se at 2.53 Å.", "The defect's own relaxation in HSE06 gained 0.04 eV at +2, 0.00 eV at +1 and 0.01 eV at 0.", "Where Ce has a partly filled d or f shell, its levels are less sure, since its starting structures and spins come from semilocal functionals, and a hybrid too can misplace such a shell. Spin–orbit coupling is left out, though it is strong in the f shell of Ce.", "These further numbers aren't settled. By HSE06's own states, at +2, +1 and 0, (+1/0) lies 0.54 eV inside the conduction band. The energy of so spread an electron depends on the cell. At its one k-point, the perfect crystal's lowest empty level lies 0.86 eV above the conduction-band bottom, and the electron gains up to 0.09 eV by exchange with itself.", "HSE06 often makes so wide a gap too narrow, by a few tenths of an eV or, in the widest, by over 2 eV, so levels may lie further from one edge or both than is given, and one just inside the true gap may be missed."], "on DD-RSH-CAM": ["Our DFT code then relaxed the perfect cell and three of the defect's structures in DD-RSH-CAM, on the same lattice. The perfect cell's atoms moved by up to 0.01 Å, which gained 0.02 eV, and the defect's structures were given the same moves beforehand. The valence-band top and the gap of 3.20 eV are DD-RSH-CAM's by our DFT code for the crystal's own cell, whose atoms were relaxed likewise, but on a k-mesh and with its symmetry kept. That hardly changed the gap. DD-RSH-CAM's share of exact exchange falls from 100% at short range to 16% at long range, which is the inverse of the crystal's electronic permittivity, and is half way between at 0.4 Å.", "At each structure's end our DFT code searched for a lower electronic state, with the net spin free. The atoms were held in that search, so it can miss a state that is lower only once they have moved. For the states that count it found none more than 0.03 eV lower.", "With r²SCAN, VASP also relaxed the states that are stable or nearly so in a larger supercell, of 128 atoms whose images lie 16.1 Å apart, and corrected them likewise. That changed their energies by +0.11 eV at +2, 0.00 eV at +1 and +0.07 eV at 0. DD-RSH-CAM wasn't run in that cell, and its energies at those charges are given the same changes. Any other charge takes the change of the nearest one that was repeated, or of that one's earlier structure where the larger cell chose another.", "As the Fermi level rises through the gap, the defect's charge goes from +1 to 0. (+1/0) isn't settled: at a charge of 0, a further electron may well be held like the one before it, but this method can't show by how much. It isn't known whether the defect can turn negative.", "Counting from the valence-band top, the study from r²SCAN's energies, in HSE06's gap of 2.5 eV, has (+1/0) not settled.", "At a charge of +1, with one unpaired electron and 99% of the atoms' spin on one Ce, it has 4 Se at 2.78 to 2.80 Å, where Mg had 4 Se at 2.52 Å.", "At a charge of +2 it can rearrange, but the best such structure that was found misses being stable by 0.71 eV where it comes nearest: it has 4 Se at 2.64 to 2.82 Å, where Mg had 4 Se at 2.52 Å, and lies 0.8 Å off the site.", "The defect's own relaxation in DD-RSH-CAM gained 0.07 eV at +2, 0.01 eV at +1 and 0.02 eV at 0.", "Where Ce has a partly filled d or f shell, its levels are less sure, since its starting structures and spins come from semilocal functionals, and a hybrid too can misplace such a shell. Spin–orbit coupling is left out, though it is strong in the f shell of Ce.", "These further numbers aren't settled. By DD-RSH-CAM's own states, at +2, +1 and 0, (+1/0) lies 0.40 eV inside the conduction band. The energy of so spread an electron depends on the cell. At its one k-point, the perfect crystal's lowest empty level lies 0.85 eV above the conduction-band bottom, and the electron gains up to 0.26 eV by exchange with itself."]}, "run_times": ["HSE06 single point, with a search for lower states, in our DFT code (64 atoms): 235 s on 8 vCPUs (AMD EPYC).", "HSE06 relaxation, with a search for lower states, in our DFT code, 4 runs (64 atoms): 91 to 2,450 s each on 8 vCPUs (AMD EPYC, Intel Xeon).", "HSE06 band edges of the host in our DFT code (16 atoms): 20 s on 16 vCPUs (AMD EPYC).", "HSE06 relaxation of the host's own cell in our DFT code (16 atoms): 105 s on 8 vCPUs (Intel Xeon).", "HSE06 band edges of the host in our DFT code (16 atoms): 64 s on 8 vCPUs (AMD EPYC).", "DD-RSH-CAM single point, with a search for lower states, in our DFT code (64 atoms): 280 s on 8 vCPUs (AMD EPYC).", "DD-RSH-CAM relaxation, with a search for lower states, in our DFT code, 4 runs (64 atoms): 210 to 11,263 s each on 8 vCPUs (AMD EPYC).", "DD-RSH-CAM band edges of the host in our DFT code (16 atoms): 48 s on 16 vCPUs (AMD EPYC).", "DD-RSH-CAM relaxation of the host's own cell in our DFT code (16 atoms): 224 s on 8 vCPUs (Intel Xeon).", "DD-RSH-CAM band edges of the host in our DFT code (16 atoms): 260 s on 8 vCPUs (Intel Xeon).", "HSE06 single point of a reference in our DFT code, 2 runs (1 to 2 atoms): 15 to 17 s each on 8 vCPUs (AMD EPYC).", "r²SCAN single point, with a search for lower states, in our DFT code, 2 runs (64 atoms): 57 to 276 s each on 8 vCPUs (AMD EPYC).", "r²SCAN single point of a reference in our DFT code, 2 runs (1 to 2 atoms): 3 to 6 s each on 8 vCPUs (AMD EPYC)."]}